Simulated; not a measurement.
{"formula": "BSb", "space_group": "F-43m", "property": "the gap, split-off energies, and Rashba and valley splittings of an insulator", "method": {"name": "a study of the band edges with spin–orbit coupling, starting from the crystal as relaxed in r²SCAN", "program": "dft", "settings": {"functional": "r2SCAN"}, "run_in": "r²SCAN with spin–orbit coupling", "as_run": ["The DFT code calculated the crystal again in r²SCAN with spin–orbit coupling, self-consistently and with no atom moved."], "in_general": "The DFT code finds the band edges self-consistently with spin–orbit coupling, on the ground state's structure. A Rashba or other linear coefficient is half the slope at which the spins' branches part, from where time reversal joins them. In r²SCAN, split-off energies lie typically 5% under the measurements in Carrier and Wei (arXiv:cond-mat/0403409). One giant Rashba splitting matches Sakano's photoemission (arXiv:1205.3005). The gaps are too narrow. The DFT code gives the levels and spins. Our own scripts take their differences and slopes, and take the crystal field out of a split-off energy by Hopfield's model."}, "notes": ["The DFT code calculated the crystal again in r²SCAN with spin–orbit coupling, self-consistently and with no atom moved."], "structure": {"cell": {"a": 5.248}, "sites": [["B", "4a", 0, 0, 0], ["Sb", "4c", 0.25, 0.25, 0.25]], "relaxed_in": "r²SCAN", "starting_structure": "a calculated one from the Materials Project"}, "values": {"band_gap_with_spin–orbit_coupling_in_r²SCAN_in_eV": 0.77, "split-off_energy_of_the_valence_edge_in_r²SCAN_in_eV": 0.35, "spin_splitting_at_the_valence_edge_in_r²SCAN_in_meV": 0, "linear_coefficient_of_the_valence_edge's_spin_splitting_in_r²SCAN_in_eV_Å": null, "share_of_Rashba's_pattern_in_the_valence_edge's_spins_in_r²SCAN_in_%": null, "share_of_the_valence_edge's_spins_on_one_axis_in_r²SCAN_in_%": null, "overall_share_of_the_valence_edge's_spins_on_one_axis_in_r²SCAN_in_%": null, "split-off_energy_of_the_conduction_edge_in_r²SCAN_in_eV": null, "spin_splitting_at_the_conduction_edge_in_r²SCAN_in_meV": 5, "linear_coefficient_of_the_conduction_edge's_spin_splitting_in_r²SCAN_in_eV_Å": null, "share_of_Rashba's_pattern_in_the_conduction_edge's_spins_in_r²SCAN_in_%": null, "share_of_the_conduction_edge's_spins_on_one_axis_in_r²SCAN_in_%": null, "overall_share_of_the_conduction_edge's_spins_on_one_axis_in_r²SCAN_in_%": null, "valley_splitting_of_the_valence_edge_in_r²SCAN_in_meV": 0}, "notes_on_the_results": {"notes": ["Band gap with the coupling: 0.77 eV, indirect, from Γ to a point near k = (0.92, 0.01, 0), against 0.86 eV without it. Here k is in the reciprocal axes of the conventional cell.", "Without the coupling, the valence edge at Γ is a threefold level. With it, the edge there is fourfold, counting spins, and a twofold level lies 350 meV lower, which is the split-off energy.", "Without the coupling, the conduction edge isn't a threefold level that lies clear of the other bands, so it gets no split-off energy.", "Spins at the valence edge: the band's two branches lie within 1 meV of each other. At Γ the level is fourfold, or nearly, so no one linear coefficient describes it.", "Spins at the conduction edge: the band's two branches lie 4.5 meV apart. The edge lies 0.102 Å⁻¹ from X, where time reversal makes them meet, and 2.4 meV lower than the band there. Near X they part by 2αk, with α of 0.27 eV Å across [1 0 0] and next to nothing along it. But the edge lies in a direction in which they part far less, so it has been moved by something else, and no linear coefficient describes it."]}, "run_times": {"this_calculation": ["r²SCAN+SOC single point with band energies (2 atoms, 432 k-points, with a search for the band edges over many further k-points): 26 s on 4 vCPUs (Intel Xeon)."]}}